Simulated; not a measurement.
{"formula": "TiFe2Co", "space_group": "F-43m", "property": "Bader charges", "method": {"name": "r²SCAN, with Bader's analysis of the density", "program": "our DFT code", "known_error": "In our tests on over 100 crystals, our DFT code's and VASP's mean charges of an element differed by 0.01 e in the median, and by about 0.3 e at most, in perchlorates, where our DFT code's match a calculation with all the electrons."}, "notes": ["Sites are numbered by element in the order of the structure's list, and are given only where an element's atoms differ by 0.05 e or more.", "A Bader charge is not an oxidation state: in a salt it's usually smaller, and in an alloy it also counts how the atoms share the space.", "Our own script averages the atoms' charges, and gives any maximum of the density on a bond between two like atoms of a non-metal or metalloid to those atoms.", "Electrons between the atoms, as in an electride, count as an atom's unless the density has a maximum there.", "The remaining notes are on the crystal's structure and ground state.", "r²SCAN puts the magnetic metals Cr, Fe and Co too low in energy beside many of their compounds, so one that has been made can seem unstable, most of all where that element is among its competing phases.", "r²SCAN can give a metal moments that are too large, or that the real one lacks, and can choose the wrong order."], "values": {"mean_charges_e": {"Ti": 1.33, "Fe": -0.31, "Co": -0.71}, "charges_of_unlike_sites_e": {"Fe1": -0.06, "Fe2": -0.56}, "mean_basin_volumes_Å3": {"Ti": 9.3, "Fe": 13.0, "Co": 13.8}}, "structure": {"cell": {"a": 5.812}, "sites": [["Ti", "4a", 0, 0, 0], ["Fe", "4b", 0.5, 0.5, 0.5], ["Fe", "4c", 0.25, 0.25, 0.25], ["Co", "4d", 0.75, 0.75, 0.75]], "relaxed_in": "r²SCAN", "starting_structure": "a calculated one from the Open Quantum Materials Database"}, "ground_state": {"method": "r²SCAN", "program": "our DFT code", "energy_above_hull_meV_per_atom": 40, "magnetic_order": "ferrimagnetic"}, "run_times": {"this_property": ["Our DFT code, r²SCAN single point with Bader charges (4 atoms, 16×16×16 k-mesh, spin-polarised): 46 s on 4 vCPUs (AMD EPYC)."]}}